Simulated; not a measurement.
{"formula": "Na2YAcS4", "space_group": "P2/m", "property": "spin–orbit splittings at the band edges", "method": {"name": "r²SCAN with spin–orbit coupling", "program": "dft", "known_error": "In our tests on 11 semiconductors with no atom heavier than tellurium, r²SCAN's split-off energies were typically 5% under the measured ones (in Carrier and Wei, arXiv:cond-mat/0403409), while its gaps are usually too narrow, and its spin splittings have had only one test against measurement (Sakano et al., arXiv:1205.3005)."}, "notes": ["The bands, and so the gap, were made self-consistent with spin–orbit coupling, with no atom moved.", "The crystal has an inversion, which with time reversal keeps every level twofold, so no band's spins are split.", "Coordinates of k are in the reciprocal axes of the conventional cell.", "The remaining notes are on the crystal's structure and ground state.", "The gap in r²SCAN+rVV10 is typically 20 to 30% too narrow, by our tests.", "With spin–orbit coupling a gap in r²SCAN+rVV10 is usually too narrow, so it needn't be nearer the real one than the gap without."], "values": {"r²SCAN_gap_without_the_coupling_eV": 2.82, "r²SCAN_gap_with_the_coupling_eV": 2.71, "valence_top_at": "zone-boundary point k = (0, 0.5, 0.5)", "conduction_bottom_at": "zone-boundary point k = (0.5, 0.5, −0.5)", "valence_spin_splitting_meV": 0, "valence_spin_splitting_coefficient_α_eV_Å": 0, "conduction_spin_splitting_meV": 0, "conduction_spin_splitting_coefficient_α_eV_Å": 0}, "structure": {"cell": {"a": 7.015, "b": 4.149, "c": 7.222, "beta": 110.05}, "sites": [["Na", "1a", 0, 0, 0], ["Na", "1f", 0, 0.5, 0.5], ["Y", "1e", 0.5, 0.5, 0], ["Ac", "1g", 0.5, 0, 0.5], ["S", "2m", 0.2668, 0, 0.7714], ["S", "2n", 0.2588, 0.5, 0.2331]], "relaxed_in": "r²SCAN+rVV10", "starting_structure": "a calculated one from the Alexandria database"}, "ground_state": {"method": "r²SCAN+rVV10", "program": "dft", "energy_above_hull_meV_per_atom": 32, "magnetic_order": "none"}, "notes_on_the_results": {"notes": ["Without the coupling, neither edge is a threefold level that lies clear of the other bands, so no split-off energy is given."]}, "run_times": {"this_property": ["r²SCAN single point, 2 runs (8 atoms): 9 s (48 k-points) and 19 s (200 k-points) on 4 vCPUs (Intel Xeon).", "r²SCAN single point with band energies, 3 runs (8 atoms, 48 k-points): from 11 s (bands at 45 k-points) to 31 s (bands at 115 k-points) on 4 vCPUs (Intel Xeon), summing to 62 s.", "r²SCAN+SOC single point with band energies (8 atoms, 48 k-points, with a search for the band edges over many further k-points): 2.9 min on 16 vCPUs (Intel Xeon).", "Together these used 52 vCPU-minutes."]}}